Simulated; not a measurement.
{"formula": "TlTmTe2", "space_group": "R-3m", "property": "phonon spectrum", "method": {"name": "harmonic phonons by finite displacements in r²SCAN+rVV10", "program": "Our DFT code for the forces and phonopy 4.13 for the interpolation, with our own scripts for the force constants and sums", "known_error": "In our tests of r²SCAN on insulators without moments, the highest optical frequency at Γ, without any longitudinal shift, was typically 1.3% from the measured one (91 crystals) and the entropy at 298 K 1.2% (62), with nine in ten within about 6 and 4%, but one soft polar mode was 30% too low."}, "notes": ["The force constants are from frozen waves at 8 distinct wavevectors, on a superlattice that is at least 17 Å across.", "The LO–TO splitting is from Born charges and ε∞ found by perturbation theory in our DFT code with r²SCAN.", "The optical frequencies at Γ are without the shift of the longitudinal modes.", "The sums over the modes are given whether or not the crystal survives to each temperature, and leave out anharmonicity and thermal expansion.", "The sums also lack the part of the 4f electrons that are held in the core.", "An instability between the calculated wavevectors could be missed, as could a weak one to a uniform strain.", "The Debye temperature is that of a Debye spectrum with the same mean frequency, and can lie far from the usual one, which rests on the sound waves.", "The dispersion's lines are in the reciprocal axes of the conventional cell, and run from Γ up to the wave that doubles the primitive cell. A point with * is interpolated, which is least sure for the lowest branches, and can make a real mode imaginary. At ζ = 0 the longitudinal modes have their shift for that direction.", "Wavevectors q are in the reciprocal axes of the conventional cell.", "The vibrations are calculated without spin–orbit coupling, which can shift them with such heavy atoms.", "Our tests of these vibrations against measurement had no crystal with a partly filled 4f shell in the core.", "The remaining notes are on the crystal's structure and ground state.", "Tm is calculated as trivalent, with its 4f electrons held in the core, so their moment and levels are left out. Its PAW file is pslibrary's, regenerated with an added f projector that was set by agreement with VASP.", "Tm's empty 4f level may really lie below the conduction band, and narrow the gap.", "Without spin–orbit coupling, a narrow gap in r²SCAN+rVV10 of a compound of Sb, Te, Hg or Tl can be too wide as well as too narrow.", "With spin–orbit coupling a gap in r²SCAN+rVV10 is usually too narrow, so it needn't be nearer the real one than the gap without.", "The ground state's values with spin–orbit coupling are our DFT code's without it, plus the changes that VASP finds in r²SCAN, since our DFT code can't add it with our PAW files that hold 4f electrons in the core."], "caution": "The crystal's structure or ground state is in some doubt; see the notes after the results.", "values": {"has_imaginary_modes": false, "highest_frequency_cm-1": 162, "optical_frequencies_at_gamma_cm-1": [44, 44, 63, 98, 98, 108, 108, 123, 143], "highest_longitudinal_frequency_at_gamma_cm-1": 162, "frequencies_at_zone_boundary_cm-1": {"q = (0, 1/2, 1)": [32, 32, 40, 60, 60, 88, 98, 104, 108, 118, 122, 129], "q = (0, 0, 3/2)": [33, 33, 34, 34, 49, 63, 95, 95, 109, 109, 127, 161], "q = (1/2, 0, 1/2)": [37, 40, 49, 57, 58, 83, 92, 94, 110, 121, 121, 140]}, "dispersion_cm-1": {"(ζ, 0, 0)": {"ζ = 0": [0, 0, 0, 44, 46, 63, 98, 98, 108, 123, 143, 150], "ζ = 3/8*": [36, 40, 44, 53, 58, 80, 95, 102, 110, 117, 121, 140], "ζ = 3/4": [23, 27, 38, 49, 57, 69, 98, 109, 109, 119, 125, 135], "ζ = 9/8*": [24, 33, 38, 43, 46, 62, 95, 101, 110, 118, 126, 152], "ζ = 3/2": [32, 32, 40, 60, 60, 88, 98, 104, 108, 118, 122, 129]}, "(ζ, ζ, 0)": {"ζ = 0": [0, 0, 0, 44, 46, 63, 98, 98, 108, 123, 143, 150], "ζ = 1/6*": [30, 40, 41, 52, 59, 68, 101, 101, 115, 117, 125, 138], "ζ = 1/4": [35, 37, 40, 57, 68, 82, 101, 104, 113, 119, 123, 126], "ζ = 1/3*": [38, 41, 42, 58, 80, 80, 98, 99, 112, 118, 127, 128], "ζ = 1/2": [32, 32, 40, 60, 60, 88, 98, 104, 108, 118, 122, 129]}, "(0, 0, ζ)": {"ζ = 0": [0, 0, 0, 44, 44, 86, 98, 98, 108, 108, 123, 162], "ζ = 3/8*": [10, 10, 14, 43, 43, 84, 98, 98, 108, 108, 123, 161], "ζ = 3/4*": [19, 19, 28, 41, 41, 77, 97, 97, 108, 108, 125, 161], "ζ = 9/8*": [27, 27, 38, 38, 41, 69, 96, 96, 109, 109, 127, 161], "ζ = 3/2": [33, 33, 34, 34, 49, 63, 95, 95, 109, 109, 127, 161]}}, "density_of_states": {"bin_width_cm-1": 10, "percent_of_modes": [0, 0, 3, 15, 10, 10, 5, 3, 4, 10, 8, 15, 8, 6, 2, 0, 0]}, "mean_frequency_cm-1": 82, "mean_frequency_by_element_cm-1": {"Tl": 43, "Tm": 91, "Te": 97}, "debye_temperature_of_the_mean_frequency_K": 158, "widest_gap_cm-1": 0, "zero_point_energy_meV_per_atom": 15.3, "vibrational_free_energy_meV_per_atom": {"50 K": 13, "100 K": 3, "200 K": -32, "298 K": -80, "600 K": -270, "1000 K": -582}, "vibrational_entropy_J_per_K_mol_atoms": {"50 K": 11.9, "100 K": 25.3, "200 K": 41.4, "298 K": 51.1, "600 K": 68.4, "1000 K": 81.1}, "isochoric_heat_capacity_J_per_K_mol_atoms": {"50 K": 15.9, "100 K": 21.9, "200 K": 24.1, "298 K": 24.6, "600 K": 24.8, "1000 K": 24.9}, "isochoric_specific_heat_at_298_K_J_per_g_K": 0.156, "mean_on_site_force_constant_N_per_m": {"Tl": 25, "Tm": 96, "Te": 77}, "rms_displacement_along_one_axis_at_298_K_Å": {"Tl": 0.153, "Tm": 0.104, "Te": 0.104}, "rms_displacement_along_one_axis_at_0_K_Å": {"Tl": 0.046, "Tm": 0.037, "Te": 0.04}, "rms_displacement_by_axis_at_298_K_Å": {"Tl": {"c": 0.148, "perpendicular to c": 0.156}, "Tm": {"c": 0.112, "perpendicular to c": 0.1}, "Te": {"c": 0.106, "perpendicular to c": 0.103}}}, "structure": {"cell": {"a": 4.355, "c": 24.28}, "sites": [["Tl", "3a", 0, 0, 0], ["Tm", "3b", 0, 0, 0.5], ["Te", "6c", 0, 0, 0.2373]], "relaxed_in": "r²SCAN+rVV10", "starting_structure": "a calculated one from the Materials Project"}, "ground_state": {"method": "r²SCAN+rVV10", "program": "our DFT code", "energy_above_hull_meV_per_atom": 0, "magnetic_order_without_4f_moments": "none"}, "notes_on_the_results": {"notes": ["The zone's boundary is listed only where a wave doubles the cell. The softest mode there has 80% of its kinetic energy on Tl and 12% on Te, and moves the atoms mostly perpendicular to c. Tl moves furthest.", "The spectrum has no gap wider than 6 cm⁻¹.", "The remaining notes are on the crystal's structure and ground state.", "The ground state's band edges weren't searched for again with spin–orbit coupling, so its gap with that may be too wide."]}, "run_times": {"this_property": ["Our DFT code, r²SCAN+rVV10 single point (4 atoms, 512 k-points): 13 s on 4 vCPUs (Intel Xeon).", "Our DFT code, r²SCAN+rVV10 single point, 33 runs: from 9 s (4 atoms, 512 k-points) to 1.8 min (16 atoms, 128 k-points) on 16 vCPUs, summing to 22 min.", "Our DFT code, r²SCAN DFPT permittivity and Born charges with their ground state (4 atoms, 108 k-points, 864-point k-mesh for the field's response in a reduced basis, 1,176-point k-mesh for the sum of the electric susceptibility): 1.9 min on 4 vCPUs (AMD EPYC).", "phonopy, phonon spectrum and thermal properties from given force constants (4 atoms): 2 s on 4 vCPUs (AMD EPYC).", "phonopy, phonon density of states from given force constants (4 atoms): 2 s on 4 vCPUs (AMD EPYC).", "phonopy, phonon dispersion from given force constants (4 atoms): 1 s on 4 vCPUs (AMD EPYC).", "Together these used 6.0 vCPU-hours."]}}